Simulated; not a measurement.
{"formula": "Mg3V2O8", "space_group": "R-3m", "property": "point defect", "of": {"defect": "Mg on V's site"}, "method": {"name": "r²SCAN supercell at one k-point, searched from several starting structures in PBEsol, corrected for its size, and set against HSE06's band edges", "program": "VASP 6.6.1, with our DFT code for the band edges and the permittivity, and pydefect 0.10.1 for the correction"}, "notes": ["Charges from +3 to −3 were calculated, in a supercell of 78 atoms whose images lie 9.8 Å apart. There, at one mean-value k-point, away from Γ, VASP relaxed 28 defect structures with PBEsol, and then, with r²SCAN, the best at each charge that the defect held. A relaxation stops, often at its first step in the second functional, once it is predicted to gain under 4 meV more in the first or 8 meV in the second, and that gain is counted. One that runs out of steps may have up to 50 meV left. The size correction (after Kumagai and Oba) uses a static permittivity of 8.4 to 9.3 by axis.", "The remaining notes are on the crystal's structure and ground state.", "In our tests on thirteen oxides of pentavalent V, the gap in r²SCAN was from 13% narrower than the measured one to 30% wider, and more often wider."], "caution": "Some of these results are doubtful; see the notes after them.", "values": {"stable_charges": null, "transition_levels": null}, "structure": {"cell": {"a": 5.992, "c": 13.728}, "sites": [["Mg", "9d", 0.5, 0, 0.5], ["V", "6c", 0, 0, 0.3759], ["O", "6c", 0, 0, 0.2445], ["O", "18h", 0.154, 0.846, 0.5824]], "relaxed_in": "r²SCAN", "starting_structure": "a calculated one from the Materials Project"}, "ground_state": {"method": "r²SCAN", "program": "our DFT code", "energy_above_hull_meV_per_atom": 19, "magnetic_order": "none"}, "notes_on_the_results": {"notes": ["The band edges are HSE06's, by our DFT code, 5.0 eV apart. Aligned by the mean electrostatic potential, HSE06's valence-band top lies 0.74 eV below r²SCAN's, and its conduction-band bottom 0.54 eV above r²SCAN's, whose gap is 3.69 eV with the supercell's settings. Unless it is said below, a deep level stays put while those edges move, so its depth changes by that edge's shift.", "The defect's levels aren't settled, since at a charge of +3 the whole cell rearranged. Started from the same rearrangement, the perfect supercell gains nothing that matters in PBEsol, so the rearrangement is the defect's own, and reaches too far for this cell.", "The study goes on without counting those runs of the defect, so none of the numbers below is settled. As the Fermi level rises through the gap, the defect's charge goes from +2 to +1, then 0, then −1, then −2, then −3. (+2/+1) lies 1.28 eV above the valence-band top and 3.70 eV below the conduction-band bottom. (+1/0) lies 2.11 eV above the valence-band top and 2.86 eV below the conduction-band bottom. (0/−1) lies 2.58 eV above the valence-band top and 2.39 eV below the conduction-band bottom. (−1/−2) isn't settled: it comes out 3.04 eV above the valence-band top and 1.94 eV below the conduction-band bottom, but would move towards the trapped hole's level by as much as that one is too deep. The crossing (−1/−3) doesn't depend on that, and lies 3.58 eV above the valence-band top. (−2/−3) lies 4.13 eV above the valence-band top and 0.85 eV below the conduction-band bottom: its hole traps itself on a single O (one with 3 Mg neighbours). That comes from the closed shell's own orbital, counted from the band edge, which avoids the self-interaction that spreads such a carrier. This level moves with that edge, so HSE06's shift is no part of its depth.", "At a charge of −3, it has 4 O at 1.93 to 1.97 Å, where V had 4 O at 1.70 to 1.80 Å. At a charge of −1, with two unpaired electrons and 90% of the atoms' spin on three O, it has 4 O at 1.89 to 1.97 Å, where V had 4 O at 1.70 to 1.80 Å. At a charge of 0, with three unpaired electrons and 85% of the atoms' spin on three O, it has 4 O at 1.86 to 1.98 Å, where V had 4 O at 1.70 to 1.80 Å. At a charge of +1, with two unpaired electrons and 95% of the atoms' spin on three O, it has 4 O at 1.85 to 1.99 Å, where V had 4 O at 1.70 to 1.80 Å (of which 2 O are now 2.53 to 3.41 Å away), and lies 2.0 Å off the site, and one O atom has moved 1.8 Å off its site, and two O have formed a bond of 1.28 Å. At a charge of +2, with one unpaired electron and 87% of the atoms' spin on two O, it has 4 O at 1.87 to 1.96 Å, where V had 4 O at 1.70 to 1.80 Å (of which 2 O are now 2.53 to 3.11 Å away), and lies 2.3 Å off the site, and one O atom has moved 1.7 Å towards the defect's site, and two O have formed a bond of 1.29 Å. At a charge of −2 the defect has the trapped hole. 81% of its orbital is on one O. The O's 3 bonds to Mg, of 1.90 to 1.93 Å, lengthen by 0.08 Å.", "Formation energy, not settled: 4.68 eV with the Fermi level in mid-gap (1.29 eV at the valence-band top and −0.50 eV at the conduction-band bottom), under the conditions of growth that favour the defect most, with chemical potentials, counted from the elements at 0 K, of −4.85 eV for Mg and −6.66 eV for V, in equilibrium with O₂ gas at 1000 K and 1 bar and solid MgO from the Materials Project. Under the conditions that favour it least, it costs 2.32 eV more. Where the energy is below zero, the defect would form until it had moved the Fermi level.", "At a charge of −1 the defect can capture a hole from the valence-band top, which frees 2.58 eV. Its luminescence isn't settled, since its levels aren't, so these numbers are only for information. The atoms then move, by 1.3 amu^½ Å in mass-weighted distance, and give 0.69 eV to phonons, so the emission peaks at 1.89 eV. Of that relaxation, 0.36 eV is the correction for the cell's size, mostly for the ions' polarisation beyond it. The motion and its forces are only those within the cell. By the forces that set off that motion, the phonons' mean energy is 59 meV, and so the Huang–Rhys factor is 12. That makes the band 0.48 eV wide at half its height in the cold, and 0.53 eV at 300 K. The two states' parabolas cross 1.3 eV up, which is the classical barrier to capture without light. Any error in HSE06's gap passes into these energies.", "At a charge of +3 at least one starting structure didn't settle, or rearranged the whole cell, and is left out.", "These further numbers aren't settled. Another state at a charge of +3 isn't counted, since the whole cell rearranged. If it is counted, then by r²SCAN's own states, at +3, +2, +1, 0, −1, −2 and −3, without the trapped one, (+3/+2) lies 0.30 eV above the valence-band top.", "Each charge's spin was chosen at a k-point that splits degenerate levels, and in PBEsol unless another came close there, so a higher one may be the true one. At a charge of +1 and +2 it has moved so far that it is really an interstitial beside a vacancy. Only the nearest neighbours are listed, so longer bonds may be left out.", "The remaining notes are on the crystal's structure and ground state.", "The crystal lies 19 meV per atom above another structure of this formula, one from the Materials Project in space group Cmce."], "on_the_method": {"known_error": "This sort of defect wasn't checked systematically, but donors' levels deeper than 0.1 eV were 0.4 eV from measured ones on average, and anion vacancies' 0.6 eV; formation energies were 0.5 eV off for Schottky and Frenkel pairs, nearly all in halides, and a like calculation of neutral oxygen vacancies was 0.8 eV off."}}, "run_times": {"this_property": ["Our DFT code, r²SCAN single point (13 atoms, 4×4×4 k-mesh): 5 s on 4 vCPUs (AMD EPYC).", "Our DFT code, HSE06 single point with band energies (13 atoms, 50 k-points, bands at 4 k-points): 32 s on 16 vCPUs (AMD EPYC).", "Our DFT code, r²SCAN single point with band energies (13 atoms, 5×5×5 k-mesh, bands at 4 k-points): 6 s on 4 vCPUs (AMD EPYC).", "Our DFT code, r²SCAN DFPT Γ-point phonons, permittivity and Born charges with their ground state (13 atoms, 4×4×4 k-mesh, further k-points of its own for the field's response): 18 s on 16 vCPUs (AMD EPYC).", "pydefect, finite-size charge corrections, 37 runs: 2 to 7 s each on 4 vCPUs, summing to 2.1 min.", "Its runs, timed or not, include those on the perfect crystal, and any on an element, but not those behind its hull of competing phases."]}}